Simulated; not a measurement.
{"formula": "SrGe7N10", "space_group": "Pc", "property": "refractive index and optical absorption", "method": {"name": "r²SCAN by independent particles, moved to HSE06's gap, without excitons, local fields, phonons or spin–orbit coupling", "program": "dft", "known_error": "In our tests on 54 crystals with direct gaps over 1.2 eV, it missed the refractive index measured below the gap by 3% on average, while Abbe numbers were about a quarter too high, and absorption near the edge was often only half the measured."}, "notes": ["The onsets share the error of HSE06's gap. In our tests on 150 semiconductors to which it gave 1 to 4 eV, HSE06 missed the measured gap by 0.3 eV on average, and was up to about 1 eV too narrow in ionic ones.", "The remaining notes are on the crystal's structure and ground state.", "The gap in r²SCAN is typically 20 to 30% too narrow, by our tests."], "structure": {"cell": {"a": 7.207, "b": 7.114, "c": 10.16, "beta": 105.74}, "sites": [["Sr", "2a", -0.0073, 0.0272, -0.0067], ["Ge", "2a", 0.0631, 0.3737, 0.3221], ["Ge", "2a", 0.2481, 0.3642, 0.641], ["Ge", "2a", 0.3714, 0.0293, 0.3081], ["Ge", "2a", 0.428, 0.3696, 0.9458], ["Ge", "2a", 0.5663, 0.0281, 0.6181], ["Ge", "2a", 0.6172, 0.3782, 0.2503], ["Ge", "2a", 0.8031, 0.3935, 0.5598], ["N", "2a", 0.0265, 0.3742, 0.5], ["N", "2a", 0.1455, 0.1422, 0.2944], ["N", "2a", 0.2057, 0.4131, 0.8093], ["N", "2a", 0.3424, 0.1262, 0.6546], ["N", "2a", 0.4147, 0.4602, 0.1108], ["N", "2a", 0.4614, 0.1162, 0.9627], ["N", "2a", 0.5993, 0.1253, 0.2735], ["N", "2a", 0.6286, 0.5, 0.9096], ["N", "2a", 0.7745, 0.1562, 0.6116], ["N", "2a", 0.8336, 0.4165, 0.1908]], "relaxed_in": "r²SCAN", "starting_structure": "a calculated one from the Materials Project"}, "values": {"refractive_index_at_long_wavelengths": 2.07, "electronic_permittivity": 4.27, "refractive_index_at_589_nm": 2.12, "refractive_index_at_589_nm_by_polarisation": {"at 31° from c": 2.1, "along b": 2.12, "at 15° from a": 2.13}, "birefringence_at_long_wavelengths": 0.029, "birefringence_at_589_nm": 0.032, "abbe_number": 30, "onset_of_direct_absorption_at_1_per_μm_eV": 4.0, "onset_above_band_gap_eV": 0.3, "onset_of_direct_absorption_at_10_per_μm_eV": 5.05, "direct_absorption_at_589_nm_per_μm": 0, "efficiency_of_an_ideal_solar_cell_0.5_μm_thick_by_direct_absorption_percent": 0.1}, "ground_state": {"method": "r²SCAN", "program": "dft", "energy_above_hull_meV_per_atom": 35, "magnetic_order": "none"}, "notes_on_the_results": {"notes": ["Every transition is moved up by 0.93 eV, which makes the least direct gap 3.84 eV, as in HSE06. The band gap in HSE06 is 3.71 eV, and without phonons nothing is absorbed between the two.", "The transition across r²SCAN's least direct gap, at Γ, is allowed: its Kane energy 2|p|²/m is 1.58 eV, as a mean over polarisations. That is summed over the 2 transitions within about 0.03 eV of the lowest.", "Some polarisation reaches 1 per μm at 3.89 eV, and at 4.40 eV all of them do, a spread of 0.52 eV. The first polarisation lies nearly perpendicular to the ab plane and the last along b, 90° apart.", "Up to 11 eV, the mean ε₂, smoothed by 0.1 eV, has a peak of 5.9 at 9.4 eV."]}, "run_times": {"this_property": ["HSE06 single point with band energies (36 atoms, 24 k-points, bands at 5 k-points): 74 s on 32 vCPUs (AMD EPYC).", "r²SCAN single point with independent-particle optics (36 atoms, 36 k-points, 18-point k-mesh for the optics, 276 bands, k·p interpolation between the k-points): 52 s on 16 vCPUs (AMD EPYC).", "r²SCAN single point with independent-particle optics (36 atoms, 36 k-points, 1 k-point for the optics, 67 empty bands): 30 s on 16 vCPUs (AMD EPYC).", "Together these used 61 vCPU-minutes."]}}